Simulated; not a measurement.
{"step": "Mo(OH)* → MoO* + H*", "face": "Mo₃Si(110)", "about": "Part of a network of reactions for the thermal atomic layer deposition of Mo3Si on itself. The slab was cut from the crystal at rev-vdW-DF2's lattice (a = 4.891 Å), and is 6.7 Å thick, with its lowest 44% of atoms held and Si outermost. In rev-vdW-DF2 it had the lowest surface energy of 15 endings of 5 low-index faces that aren't polar, each in its smallest cell, at chemical potentials midway between those of the film's equilibria with its two neighbouring solids. In rev-vdW-DF2's tests of this slab with Cl, CO and an adatom, a finer k-mesh than the energies' moved an energy of adsorption by up to 0.008 eV (0.5%), a wider cell (where the site was the same) by 0.005 eV (0.3%), and more held layers by 0.05 eV (3.1%), where the percentages are of those energies' mean size.", "method": "Plane-wave PAW DFT in our DFT code. rev-vdW-DF2 made the structures and vibrations, from starts that learned potentials proposed, and r²SCAN+rVV10, optB88-vdW and RPBE are single points on those structures. optB88-vdW is close kin to rev-vdW-DF2, so their agreement shows little, and RPBE has no dispersion, so it binds large fragments too weakly. A star marks what is adsorbed. Each fragment is alone in its cell on a clean face, where a film that grows is crowded and rough. Energies are electronic, with no zero-point energy unless they say so. The slab is Mo48Si24, with its lowest 32 atoms held, in a cell of 1.35 nm² by 22.5 Å, with a dipole correction. Its k-mesh is 2×2 shifted for structures and 3×3 shifted for energies, which are extrapolated from a Gaussian smearing of 0.2 eV. Each energy had a search for lower electronic states. rev-vdW-DF2's also tested for a magnet, and the other methods have spin only where it found one. Wavenumbers are with the slab held still, so by the reduced mass the stretch of a bond to one of its atoms is too low, by up to about half where that atom is much the lighter. Reactants and products are each at their lowest found, and apart, from runs that aren't among those timed here. Atoms count as bonded within 1.22 times the sum of their covalent radii plus 0.1 Å, and hollows of different stacking aren't told apart.", "search": "The learned potential PET-MAD began 18 scans and 40 guesses with the bonds half made, and refined the lowest, which it also tried at 24 other places. Another learned potential climbed from 32 copies of the lowest tops. DFT tried 4 of the lowest paths, and a lower one may exist. Moves between sites and conformers are taken to be faster than the step. One calculator jumped between all these structures, which is the likely cause of any warning on its trajectory's energy.", "known_errors": ["Against 15 barriers of small molecules on Ru, Rh, Ir and NiAl, derived from measurements (three are those of functionals that match molecular beams, one of them RPBE), the mean absolute error was 0.41 eV (46% of the mean size) in rev-vdW-DF2, 0.50 (55%) in r²SCAN+rVV10, 0.35 (39%) in optB88-vdW and 0.16 (18%) in RPBE. On average rev-vdW-DF2 put the 7 from the gas 0.56 eV (77%) too low, the 5 splittings on the surface 0.29 eV (31%) too low and the 3 recombinations 0.28 eV (22%) too high. In rev-vdW-DF2, 29 differences between them of over 0.2 eV (0.87 on average) were 58% off, and 86% had the right sign. So rev-vdW-DF2 missed our pass mark (0.2 eV and 25%, with differences under 50% off and 85% right in sign). RPBE met it. Trends between faces are barely tested. No measured case had a halogen, a precursor or a large ligand, or was on Mo or a silicide.", "In all 26 whole reactions that were checked against tabulated enthalpies (of metal halides, carbonyls and RuO₄), all four methods put the way from the gaseous precursor to the film too far uphill, by a mean 1.6 to 1.9 eV a molecule (47% to 57% of the mean size). Their spread doesn't show this error, and how it's shared among the steps is unknown.", "A random 162 steps were searched again on PET-MAD alone, about three times as hard and from another seed. In rev-vdW-DF2 its top was over 0.1 eV lower (about 14% of a typical barrier) in 24, and that much higher in 11. Only 10 of the lower ones were converged saddles that lead to the products, and those were at most 0.5 eV lower.", "As a test of the program alone, VASP made r²SCAN+rVV10 single points on the same structures for 1099 steps of smaller fragments without spin. Its barriers differed from our DFT code's by a mean 0.004 eV (0.6% of their mean size), and by at most 0.03."], "outcome": "The top is a saddle that was converged on DFT's forces, with a negative curvature along its mode. DFT relaxations from its two sides gave the structures before and after it. Those could stop at 0.05 eV/Å, so either may be a shelf and no true minimum.", "top_above_the_reactants_eV": {"rev-vdW-DF2": 1.39, "r²SCAN+rVV10": 1.5, "optB88-vdW": 1.42, "RPBE": 1.41, "range": "0.11 eV, 8% of their mean size (0.11 eV without RPBE)"}, "reaction_energy_eV": {"rev-vdW-DF2": -0.03, "r²SCAN+rVV10": -0.01, "optB88-vdW": -0.01, "RPBE": 0.21, "range": "0.24 eV, of values near zero (0.02 eV without RPBE)", "signs": "too near zero to tell"}, "rates": {"about": "By transition-state theory, at kT/h over the highest in free energy of the top and the two sides, with no tunnelling, diffusion or count of equivalent paths. Where two fragments meet, a constant is per site, and is to be multiplied by both coverages. The adsorbate's atoms vibrate harmonically on a rigid slab, with imaginary modes and those under 50 cm⁻¹ raised to that, which understates the entropy of what is loosely bound.", "°C": [200, 300, 400], "forward": {"rev-vdW-DF2_zero_point_change_to_the_top_eV": -0.13, "rev-vdW-DF2_prefactor_over_the_top_at_300_°C_per_s": "2.2e+12", "log10_rate_constant_per_s": {"rev-vdW-DF2": [-1.1, 1.2, 2.9], "r²SCAN+rVV10": [-2.3, 0.2, 2.0], "optB88-vdW": [-1.4, 1.0, 2.7], "RPBE": [-1.3, 1.1, 2.7], "range": [1.2, 1.0, 0.9], "range_without_RPBE": [1.2, 1.0, 0.9]}}, "backward": {"rev-vdW-DF2_zero_point_change_to_the_top_eV": -0.07, "rev-vdW-DF2_prefactor_over_the_top_at_300_°C_per_s": "6.1e+13", "log10_rate_constant_per_s": {"rev-vdW-DF2": [-0.6, 2.0, 3.8], "r²SCAN+rVV10": [-1.7, 1.1, 3.0], "optB88-vdW": [-0.7, 1.9, 3.7], "RPBE": [1.6, 3.8, 5.4], "range": [3.3, 2.7, 2.4], "range_without_RPBE": [1.1, 0.9, 0.8]}}}, "in_rev-vdW-DF2": {"apart": {"Mo(OH)*": "Mo to 3 Mo and 3 Si", "MoO*": "Mo to 3 Mo and 3 Si; O to 1 Si", "H*": "H to 3 Mo"}, "along_the_path": {"before": {"eV_against_the_top_on_the_structures_mesh": -1.37, "parting_O2–H3_Å": 0.97, "bonded": "Mo to 3 Mo and 3 Si"}, "top": {"eV_against_the_top_on_the_structures_mesh": 0.0, "parting_O2–H3_Å": 1.37, "bonded": "Mo to 3 Mo and 2 Si"}, "after": {"eV_against_the_top_on_the_structures_mesh": -1.42, "parting_O2–H3_Å": 2.97, "bonded": "Mo to 3 Mo and 2 Si; H to 1 Mo"}}, "at_the_top": {"bonds_to_the_slab_Å": {"Mo1–Si(s)": [2.52, 2.58], "Mo1–Mo(s)": [2.52, 2.91, 3.15]}, "own_bonds_Å": {"Mo1–O2": 1.8, "Mo1–H3": 1.83}, "bader_charge_e": 0.12, "bader_charges_e": {"Mo1": 0.84, "O2": -0.83, "H3": 0.11}, "work_function_eV": {"clean": 4.7, "with_it": 5.08}, "d_band_centre_of_the_bonded_atoms_when_clean_eV": -0.36, "largest_move_of_a_slab_atom_Å": 0.15, "wavenumbers_cm-1": "1452i 72 85 148 184 210 512 819 1613", "structure_Å": "Mo1 0.00 0.00 1.09; O2 0.77 0.26 2.69; H3 1.52 0.82 1.69; Mo(s) 1.02 -1.44 -1.53; Mo(s) -1.02 -0.03 -1.64; Mo(s) 1.43 1.25 -0.57; Si(s) -0.99 2.11 0.12; Si(s) -0.97 -2.17 0.09"}}, "run_times": ["a search for a fragment's poses with the learned potential PET-MAD (75 atoms): 177 s on 16 vCPUs (AMD EPYC).", "a search for a step's saddles with the learned potential PET-MAD (75 atoms): 1,184 s on 16 vCPUs (AMD EPYC).", "rev-vdW-DF2 search for a saddle and its ends in our DFT code, with the learned potential PET-MAD choosing the steps, 2 runs (75 atoms): 912 to 1,059 s each on 16 vCPUs (AMD EPYC).", "rev-vdW-DF2 relaxation of a slab in our DFT code (72 atoms): 31 s on 16 vCPUs (AMD EPYC).", "rev-vdW-DF2 single point on a slab in our DFT code, with a search for lower electronic states, 3 runs (72 to 75 atoms): 19 to 362 s each on 16 vCPUs (AMD EPYC).", "r²SCAN+rVV10 single point on a slab in our DFT code, with a search for lower electronic states, 2 runs (72 to 75 atoms): 95 to 166 s each on 16 vCPUs (AMD EPYC).", "optB88-vdW single point on a slab in our DFT code, with a search for lower electronic states, 2 runs (72 to 75 atoms): 30 to 62 s each on 16 vCPUs (AMD EPYC).", "RPBE single point on a slab in our DFT code, with a search for lower electronic states, 2 runs (72 to 75 atoms): 39 to 60 s each on 16 vCPUs (AMD EPYC).", "searches for saddles and their ends with a learned potential, and not DFT (75 atoms): 13 s on one shared H100.", "rev-vdW-DF2 force constants of an adsorbate by finite differences in our DFT code (75 atoms): 377 s on 16 vCPUs (AMD EPYC)."]}